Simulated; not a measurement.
{"formula": "BaSi4O9", "space_group": "P321", "property": "second-order optical susceptibility", "method": {"name": "r²SCAN perturbation theory to third order, for the electrons at low frequency with the ions held", "program": "The DFT code, with our own scripts for the figures over directions", "known_error": "In our tests on 17 crystals with gaps over 1.5 eV in r²SCAN, a main entry was typically 15% from the one measured with infrared light and at worst 3 times it, in NaNO₂, and small entries were far rougher."}, "notes": ["The response has local fields but no excitons, and keeps r²SCAN's own gap, which is about 5.3 eV on its k-mesh, though a mesh can miss the band edges.", "d is half of χ⁽²⁾, in Voigt's notation with x along a and z along c. Symmetry, and Kleinman's at low frequency, gives the entries that aren't listed, and all change sign in the inverted crystal.", "A powder's d is Kurtz and Perry's root mean square over orientations, which ignores phase matching. The largest d is a size, without its sign.", "Miller's ratio is the powder's d over the cube of the mean linear susceptibility.", "The remaining notes are on the crystal's structure and ground state.", "The measured crystal that matches it was made under high pressure, and may be only metastable at normal pressure.", "A real form can lie above another if it is made at high pressure or temperature. DFT can also misrank two forms, as r²SCAN puts rutile above anatase, and hcp Co above bcc.", "The gap in r²SCAN is typically 20 to 30% too narrow, by our tests."], "structure": {"cell": {"a": 11.266, "c": 4.487}, "sites": [["Ba", "3e", 0.3343, 0, 0], ["Si", "1a", 0, 0, 0], ["Si", "2d", "1/3", "2/3", 0.9032], ["Si", "3f", 0.8188, 0, 0.5], ["Si", "6g", 0.1477, 0.6649, 0.4125], ["O", "3f", 0.5289, 0, 0.5], ["O", "6g", 0.0713, 0.1491, 0.7657], ["O", "6g", 0.1114, 0.7863, 0.33], ["O", "6g", 0.186, 0.6018, 0.1308], ["O", "6g", 0.2586, 0.7406, 0.6759]], "relaxed_in": "r²SCAN", "starting_structure": "a measured one from the Crystallography Open Database"}, "values": {"powder_d_pm_per_V": 0.3, "largest_d_with_pump_and_harmonic_polarised_alike_pm_per_V": 0.44, "light_polarised_for_that_d": "along a", "d_pm_per_V": {"d11": -0.44}, "refractive_indices_for_light_polarised": {"across c": 1.704, "along c": 1.667}, "miller_ratio_pm_per_V": 0.047}, "ground_state": {"method": "r²SCAN", "program": "dft", "energy_above_hull_meV_per_atom": 30, "magnetic_order": "none"}, "notes_on_the_results": {"notes": ["The remaining notes are on the crystal's structure and ground state.", "The crystal's relaxation began in space group P3 with 42 atoms in the primitive cell, and ended within 0.03 Å of the higher symmetry of space group P321.", "Another structure of this formula, one from the Materials Project in space group P-6c2, lies 21 meV per atom below the crystal."]}, "run_times": {"this_property": ["r²SCAN DFPT Raman tensors and χ⁽²⁾ with their ground state (42 atoms, 16 k-points, 54-point k-mesh for the density and further k-points of its own for the field's response): 2.5 min on 16 vCPUs (AMD EPYC)."]}}